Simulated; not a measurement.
{"step": "RuCl3* → RuCl2* + Cl*", "face": "Ru(0001)", "about": "Part of a network of reactions for the thermal atomic layer deposition of Ru on itself. The slab was cut from the crystal at rev-vdW-DF2's lattice (a = 2.711, c = 4.276 Å), and is 6.4 Å thick, with its lowest 50% of atoms held. In rev-vdW-DF2's tests of this slab with Cl, CO and an adatom, a finer k-mesh than the energies' moved an energy of adsorption by up to 0.01 eV (0.5%), a wider cell (where the site was the same) by 0.01 eV (0.6%), and more held layers by 0.07 eV (3.3%), where the percentages are of those energies' mean size.", "method": "Plane-wave PAW DFT in our DFT code. rev-vdW-DF2 made the structures and vibrations, from starts that learned potentials proposed, and r²SCAN+rVV10, optB88-vdW and RPBE are single points on those structures. optB88-vdW is close kin to rev-vdW-DF2, so their agreement shows little, and RPBE has no dispersion, so it binds large fragments too weakly. A star marks what is adsorbed. Each fragment is alone in its cell on a clean face, where a film that grows is crowded and rough. Energies are electronic, with no zero-point energy unless they say so. The slab is Ru64, with its lowest 32 atoms held, in a cell of 1.02 nm² by 25 Å, with a dipole correction. Its k-mesh is 2×2 shifted for structures and 3×3 shifted for energies, which are extrapolated from a Gaussian smearing of 0.2 eV. Each energy had a search for lower electronic states. rev-vdW-DF2's also tested for a magnet, and the other methods have spin only where it found one. Wavenumbers are with the slab held still, so by the reduced mass the stretch of a bond to one of its atoms is too low, by up to about half where that atom is much the lighter. Reactants and products are each at their lowest found, and apart, from runs that aren't among those timed here. Atoms count as bonded within 1.22 times the sum of their covalent radii plus 0.1 Å, and hollows of different stacking aren't told apart.", "search": "The learned potential PET-MAD began 18 scans and 40 guesses with the bonds half made, and refined the lowest, which it also tried at 24 other places. Another learned potential climbed from 32 copies of the lowest tops. DFT tried 2 of the lowest paths, and a lower one may exist. Moves between sites and conformers are taken to be faster than the step. One calculator jumped between all these structures, which is the likely cause of any warning on its trajectory's energy.", "known_errors": ["Against 15 barriers of small molecules on Ru, Rh, Ir and NiAl, derived from measurements (three are those of functionals that match molecular beams, one of them RPBE), the mean absolute error was 0.41 eV (46% of the mean size) in rev-vdW-DF2, 0.50 (55%) in r²SCAN+rVV10, 0.35 (39%) in optB88-vdW and 0.16 (18%) in RPBE. On average rev-vdW-DF2 put the 7 from the gas 0.56 eV (77%) too low, the 5 splittings on the surface 0.29 eV (31%) too low and the 3 recombinations 0.28 eV (22%) too high. In rev-vdW-DF2, 29 differences between them of over 0.2 eV (0.87 on average) were 58% off, and 86% had the right sign. So rev-vdW-DF2 missed our pass mark (0.2 eV and 25%, with differences under 50% off and 85% right in sign). RPBE met it. Trends between faces are barely tested. No measured case had a halogen, a precursor or a large ligand, or was on Mo or a silicide.", "In all 26 whole reactions that were checked against tabulated enthalpies (of metal halides, carbonyls and RuO₄), all four methods put the way from the gaseous precursor to the film too far uphill, by a mean 1.6 to 1.9 eV a molecule (47% to 57% of the mean size). Their spread doesn't show this error, and how it's shared among the steps is unknown.", "A random 162 steps were searched again on PET-MAD alone, about three times as hard and from another seed. In rev-vdW-DF2 its top was over 0.1 eV lower (about 14% of a typical barrier) in 24, and that much higher in 11. Only 10 of the lower ones were converged saddles that lead to the products, and those were at most 0.5 eV lower.", "As a test of the program alone, VASP made r²SCAN+rVV10 single points on the same structures for 1099 steps of smaller fragments without spin. Its barriers differed from our DFT code's by a mean 0.004 eV (0.6% of their mean size), and by at most 0.03."], "outcome": "On the lowest proposed path DFT found no saddle, and its start relaxed straight to the products. The top is no stationary point: DFT relaxed it with its reacting coordinates held where PET-MAD's path was highest, and with springs on any other bond within the adsorbate that was about to part.", "top_above_the_reactants_eV": {"rev-vdW-DF2": -0.08, "r²SCAN+rVV10": -0.12, "optB88-vdW": -0.07, "RPBE": -0.06, "range": "0.06 eV, of values near zero (0.05 eV without RPBE)"}, "reaction_energy_eV": {"rev-vdW-DF2": -0.9, "r²SCAN+rVV10": -1.03, "optB88-vdW": -0.86, "RPBE": -0.96, "range": "0.17 eV, 18% of their mean size (0.17 eV without RPBE)", "signs": "agree"}, "rates": {"about": "By transition-state theory, at kT/h over the highest in free energy of the top and the two sides, with no tunnelling, diffusion or count of equivalent paths. Where two fragments meet, a constant is per site, and is to be multiplied by both coverages. The adsorbate's atoms vibrate harmonically on a rigid slab, with imaginary modes and those under 50 cm⁻¹ raised to that, which understates the entropy of what is loosely bound.", "°C": [200, 300, 400], "forward": {"rev-vdW-DF2_zero_point_change_to_the_top_eV": -0.01, "rev-vdW-DF2_prefactor_over_the_top_at_300_°C_per_s": "1.7e+12", "log10_rate_constant_per_s": {"rev-vdW-DF2": [13.0, 13.0, 12.9], "r²SCAN+rVV10": [13.0, 13.1, 13.1], "optB88-vdW": [13.0, 12.9, 12.8], "RPBE": [12.9, 12.8, 12.7], "range": [0.1, 0.3, 0.4], "range_without_RPBE": [0.0, 0.2, 0.3]}}, "backward": {"rev-vdW-DF2_zero_point_change_to_the_top_eV": -0.02, "rev-vdW-DF2_prefactor_over_the_top_at_300_°C_per_s": "1.1e+13", "log10_rate_constant_per_s": {"rev-vdW-DF2": [4.4, 6.1, 7.2], "r²SCAN+rVV10": [3.0, 5.0, 6.4], "optB88-vdW": [4.9, 6.4, 7.4], "RPBE": [3.7, 5.3, 6.5], "range": [1.9, 1.4, 1.0], "range_without_RPBE": [1.9, 1.4, 1.0]}}}, "in_rev-vdW-DF2": {"apart": {"RuCl3*": "Ru to 3 Ru; Cl to 1 Ru (×2); Cl to 2 Ru", "RuCl2*": "Ru to 4 Ru; Cl to 1 Ru (×2)", "Cl*": "Cl to 3 Ru"}, "along_the_path": {"top": {"eV_against_the_top_on_the_structures_mesh": 0.0, "parting_Ru1–Cl3_Å": 2.55, "bonded": "Ru to 3 Ru; Cl to 2 Ru (×2); Cl to 1 Ru"}, "after": {"eV_against_the_top_on_the_structures_mesh": -0.78, "parting_Ru1–Cl3_Å": 4.35, "bonded": "Ru to 4 Ru; Cl to 1 Ru (×2); Cl to 3 Ru"}}, "at_the_top": {"bonds_to_the_slab_Å": {"Ru1–Ru(s)": [2.33, 2.4, 2.83], "Cl2–Ru(s)": [2.42, 2.58], "Cl3–Ru(s)": [2.43, 2.79], "Cl4–Ru(s)": [2.47]}, "own_bonds_Å": {"Ru1–Cl2": 2.75, "Ru1–Cl3": 2.55, "Ru1–Cl4": 2.34}, "bader_charge_e": -0.97, "bader_charges_e": {"Ru1": 0.39, "Cl2": -0.45, "Cl3": -0.46, "Cl4": -0.45}, "work_function_eV": {"clean": 5.3, "with_it": 5.2}, "d_band_centre_of_the_bonded_atoms_when_clean_eV": -1.46, "largest_move_of_a_slab_atom_Å": 0.16, "wavenumbers_cm-1": "18 34 70 79 88 128 159 166 184 204 225 277", "structure_Å": "Ru1 0.00 0.00 1.85; Cl2 -1.06 -2.52 2.14; Cl3 -2.48 0.47 2.25; Cl4 2.01 1.01 2.51; Ru(s) -0.44 1.38 0.02; Ru(s) 1.03 -1.20 0.04; Ru(s) -1.86 -1.19 0.08; Ru(s) -0.43 -3.50 0.02; Ru(s) -3.15 1.23 0.04; Ru(s) 2.30 1.23 0.06"}}, "notes": ["Another path has a saddle in rev-vdW-DF2, at +0.25 eV from this top.", "In rev-vdW-DF2, r²SCAN+rVV10, optB88-vdW, RPBE the top lies below the reactants or the products, so the barrier is only the rise to the higher of those."], "run_times": ["a search for a fragment's poses with the learned potential PET-MAD (68 atoms): 420 s on 16 vCPUs (AMD EPYC).", "a search for a step's saddles with the learned potential PET-MAD (68 atoms): 788 s on 16 vCPUs (AMD EPYC).", "rev-vdW-DF2 search for a saddle and its ends in our DFT code, with the learned potential PET-MAD choosing the steps, 2 runs (68 atoms): 449 to 947 s each on 16 vCPUs (AMD EPYC).", "rev-vdW-DF2 relaxation of a slab in our DFT code (64 atoms): 29 s on 16 vCPUs (AMD EPYC).", "rev-vdW-DF2 single point on a slab in our DFT code, with a search for lower electronic states, 3 runs (64 to 68 atoms): 18 to 319 s each on 16 vCPUs (AMD EPYC).", "r²SCAN+rVV10 single point on a slab in our DFT code, with a search for lower electronic states, 2 runs (64 to 68 atoms): 115 to 187 s each on 16 vCPUs (AMD EPYC).", "optB88-vdW single point on a slab in our DFT code, with a search for lower electronic states, 2 runs (64 to 68 atoms): 35 to 61 s each on 16 vCPUs (AMD EPYC).", "RPBE single point on a slab in our DFT code, with a search for lower electronic states, 2 runs (64 to 68 atoms): 31 to 56 s each on 16 vCPUs (AMD EPYC).", "searches for saddles and their ends with a learned potential, and not DFT (68 atoms): 12 s on one shared H100.", "rev-vdW-DF2 force constants of an adsorbate by finite differences in our DFT code (68 atoms): 395 s on 16 vCPUs (AMD EPYC)."]}